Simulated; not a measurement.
{"formula": "MgCr2O4", "space_group": "Cmcm", "property": "the elastic constants, and the bulk, shear and Young's moduli", "method": {"name": "small strains, starting from the crystal as relaxed in rev-vdW-DF2", "program": "VASP 6.6.1", "run_in": "rev-vdW-DF2", "as_run": ["VASP strained the relaxed crystal, in rev-vdW-DF2."], "in_general": "The cell is strained slightly along each independent direction, its atoms are relaxed, and the elastic constants are read from the stresses, in the ground state's own method and magnetic order. The moduli are Hill's means for a dense polycrystal at 0 K. They say how a perfect crystal gives at first, and nothing of when it yields or breaks. Our DFT code, VASP or ABINIT gives the forces and stresses, and our own scripts fit the constants to them. Outside our DFT code they also relax the atoms, and they correct VASP's stress for its cutoff."}, "notes": ["VASP strained the relaxed crystal, in rev-vdW-DF2."], "structure": {"cell": {"a": 2.808, "b": 9.561, "c": 9.718}, "sites": [["Mg", "4c", 0, 0.1131, 0.25], ["Cr", "8f", 0, 0.3667, 0.0722], ["O", "4a", 0, 0, 0], ["O", "4c", 0, 0.4604, 0.25], ["O", "8f", 0, 0.2731, 0.6147]], "relaxed_in": "rev-vdW-DF2", "starting_structure": "a calculated one from the Materials Project"}, "values": {"bulk_modulus_in_GPa": 193, "shear_modulus_in_GPa": 100, "Young's_modulus_in_GPa": 255}, "notes_on_the_results": {"notes": ["Elastic constants in GPa (atoms relaxed under strains of about 1%, x along a and y in the plane of a and b, averaged over magnetic domains): C₁₁ = 346, C₁₂ = 116, C₁₃ = 73.5, C₂₂ = 360, C₂₃ = 143, C₃₃ = 368, C₄₄ = 120, C₅₅ = 47.8, C₆₆ = 121.", "A polycrystal, by Hill's mean: bulk modulus 193 GPa, shear modulus 99.7 GPa, Young's modulus 255 GPa, Poisson's ratio 0.28."]}, "run_times": {"this_calculation": ["The learned potential PET-OMat, finite-difference Hessian to precondition DFT's relaxation, 9 runs (28 atoms): 12 to 19 s each on 4 vCPUs, summing to 2.1 min.", "VASP, rev-vdW-DF2 relaxation in a fixed cell for the elastic constants, 9 runs (28 atoms, 90 k-points, spin-polarised): from 12 min (3 steps) to 49 min (6 steps) on 32 vCPUs, summing to 3.6 h.", "Together these used 115 vCPU-hours."]}}